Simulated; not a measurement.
{"formula": "RuAl2", "space_group": "I4/mmm", "property": "relaxed structure and formation energy", "method": {"name": "r²SCAN", "program": "dft", "known_error": "On alloys and other crystals with few anions or none in our tests, it missed measured formation enthalpies by 0.05 eV per atom and volumes by 1.5% on average."}, "notes": ["A learned potential took the relaxation's first steps, and DFT finished it. No distortion of lower symmetry was looked for, except any that an order of spins or orbitals brings, so the crystal may be unstable against one.", "The hull is built from a list of measured and predicted phases of these elements, in the same method. Most of those were relaxed by a learned potential and then loosely by DFT, which in a few left the potential's cell as it was.", "In our tests the cohesive energies of 22 transition metals missed by 0.4 eV per atom on average, and a compound carries its elements' errors in proportion.", "The formation energy is relative to hcp Ru and fcc Al.", "A real form can lie above another if it is made at high pressure or temperature. DFT can also misrank two forms, as r²SCAN puts rutile above anatase, and hcp Co above bcc."], "caution": "Some of these results are doubtful; see the notes after them.", "structure": {"cell": {"a": 3.122, "c": 8.445}, "sites": [["Ru", "2a", 0, 0, 0], ["Al", "4e", 0, 0, 0.3409]], "relaxed_in": "r²SCAN", "before_relaxation": {"source": "a calculated one from the Materials Project", "space_group": "I4/mmm", "cell": {"a": 3.121, "c": 8.444}, "sites": [["Ru", "2a", 0, 0, 0], ["Al", "4e", 0, 0, 0.3408]]}}, "values": {"formation_energy_eV_per_atom": -0.748, "energy_above_hull_meV_per_atom": 20, "cohesive_energy_eV_per_atom": 5.24, "band_gap_eV": 0.0, "states_at_fermi_level_per_eV_per_atom": 0.04, "unenhanced_sommerfeld_coefficient_mJ_per_K2_per_mol_of_atoms": 0.08, "density_g_per_cm3": 6.26, "volume_Å3_per_atom": 13.72, "magnetic_order": "none", "dimensions_of_bonding": 3, "is_polar": false, "nearest_neighbours_Å": {"Ru–Al": 2.58}, "neighbours": {"Ru": "10 Al (8 at 2.58 and 2 at 2.88 Å) and 4 Ru at 3.12 Å", "Al": "5 Ru (4 at 2.58 and 1 at 2.88 Å) and 5 Al at 2.69 Å"}, "lowest_mixture_of_other_formulas": [{"formula": "Ru2Al3", "space_group": "I4/mmm", "share_of_atoms": 0.595, "formation_energy_eV_per_atom": -0.766, "structure_is_from": "the Materials Project"}, {"formula": "Ru4Al13", "space_group": "C2/m", "share_of_atoms": 0.405, "formation_energy_eV_per_atom": -0.57}], "energy_above_that_mixture_meV_per_atom": -62}, "measured": ["Measured on Al2Ru (Fddd): band gap 0.3 eV (polycrystal, 95% dense, Arrhenius fit of resistivity above 500 K).", "Measured on RuAl2 (Fddd): density 6.206 g/cm³ (X-ray)."], "notes_on_the_results": {"notes": ["The states at the Fermi level are averaged over about 0.1 eV. Its bands overlap so little that this average may be what gives it most of them, so they and the Sommerfeld coefficient are only rough.", "The crystal lies 20 meV per atom above another structure of this formula, one from the Materials Project in space group Fddd. That structure has a formation energy of −0.769 eV per atom and 13.7 Å³ per atom, and is listed with 6 atoms in its primitive cell. On its own mesh of k-points, that structure's gap is 0.2 eV in r²SCAN (a full calculation, which looks between those k-points, may find it up to 1 eV narrower, or closed). The Materials Project or the COD lists a sample in that space group.", "The relaxed crystal is itself among the listed phases, one from the Materials Project, and the Materials Project or the COD lists a sample in its space group.", "No lower state came from starting with parallel spins.", "It has no gap, as the valence and conduction bands overlap, by at least 0.05 eV.", "Its bands, in r²SCAN, touch or overlap only slightly, and that functional can close a real gap."]}, "run_times": {"relaxation_and_ground_state": ["r²SCAN single point, 4 runs (3 atoms): from 3 s (864 k-points, light settings) to 13 s (864 k-points, spin-polarised, light settings) on 4 vCPUs (AMD EPYC), summing to 28 s.", "r²SCAN relaxation, 2 runs (3 atoms): 8 s (864 k-points, 3 steps) and 11 s (512 k-points, 5 steps) on 4 vCPUs (AMD EPYC).", "r²SCAN relaxation (3 atoms, 5,400 k-points, 4 steps): 12 s on 16 vCPUs (AMD EPYC).", "r²SCAN single point with band energies, 4 runs (3 atoms, 1,125 k-points): from 2 s (bands at 21 k-points) to 18 s (bands at 1,396 k-points) on 4 vCPUs (AMD EPYC), summing to 31 s.", "Together these used 8.4 vCPU-minutes."]}}